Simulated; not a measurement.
{"formula": "ScNpO3", "space_group": "Pnma", "property": "relaxed structure and formation energy", "method": {"name": "r²SCAN", "program": "dft", "known_error": "On compounds of Pa to Cm in our tests, with or without rVV10, it missed over 50 measured formation enthalpies by 0.07 to 0.08 eV per atom and 147 volumes by 2.2% on average."}, "notes": ["A learned potential took the relaxation's first steps, and DFT finished it. No distortion of lower symmetry was looked for, except any that an order of spins or orbitals brings, so the crystal may be unstable against one.", "The values with spin–orbit coupling rest on a further run, with no atom moved and the spins started along c. All the others leave it out. With Pa to Cm we haven't tested the coupling's effect on the formation energy against measurement, and it can differ much between functionals and between programs.", "The hull is built from a list of measured and predicted phases of these elements, in the same method. Most of those were relaxed by a learned potential and then loosely by DFT, which in a few left the potential's cell as it was.", "In our tests the cohesive energies of 22 transition metals missed by 0.4 eV per atom on average, and a compound carries its elements' errors in proportion.", "In our tests the cohesive energies of Th to Cm missed by up to 1 eV per atom.", "A label such as O1 counts that element's sites, in the structure's order.", "The formation energy is relative to hcp Sc (ferromagnetic in r²SCAN, unlike the real metal; the moments lower that metal by about 40 meV per Sc atom), α-Np and O₂ molecules.", "Our list of phases has no other structure of this formula, so none was compared.", "A partly filled 5f shell has several states in r²SCAN, and a calculation can end in one that is up to 0.1 eV per atom above the lowest, with another gap and another ranking of the magnetic orders.", "The moments on neptunium are the spins alone, without the orbital moment, which opposes the spin and is usually as large or larger. The real moments on neptunium, and their order, may be quite different, or they may vanish.", "Neptunium has no stable isotope, so this crystal is radioactive.", "With spin–orbit coupling a gap in r²SCAN is usually too narrow, so it needn't be nearer the real one than the gap without.", "r²SCAN can choose the wrong magnetic order, or give one to a crystal that really has none."], "values": {"formation_energy_eV_per_atom": -3.665, "energy_above_hull_meV_per_atom": 0, "cohesive_energy_eV_per_atom": 7.05, "band_gap_eV": 1.69, "gap_is_direct": false, "least_direct_gap_eV": 1.75, "density_g_per_cm3": 8.44, "volume_Å3_per_atom": 12.98, "magnetic_order": "antiferromagnetic", "kind_of_order_is_decided_in_this_method": true, "net_moment_μB_per_formula_unit": 0.0, "formation_energy_with_spin_orbit_eV_per_atom": -3.62, "band_gap_with_spin_orbit_eV": 1.39, "dimensions_of_bonding": 3, "is_polar": false, "nearest_neighbours_Å": {"Sc–O": 2.1, "Np–O": 2.32}, "neighbours": {"Sc": "6 O (4 at 2.10 and 2 at 2.12 Å) [ScO₆ octahedron]", "Np": "8 O at 2.32 to 2.79 Å [1 more O at 3.36 Å]", "O1": "2 Sc at 2.10 Å (145° apart) and 2 Np at 2.32 and 2.47 Å", "O2": "2 Sc at 2.10 and 2.12 Å (145° apart) and 3 Np (1 at 2.36, 1 at 2.72 and 1 at 2.79 Å)"}, "shortest_distances_of_other_pairs_Å": {"Sc–Np": 3.28, "Np–Np": 3.95, "Sc–Sc": 4.0}, "lowest_mixture_of_other_formulas": [{"formula": "Np2O3", "space_group": "Ia-3", "share_of_atoms": 0.5, "formation_energy_eV_per_atom": -3.405, "structure_is_by_analogy": true}, {"formula": "Sc2O3", "space_group": "Ia-3", "share_of_atoms": 0.5, "formation_energy_eV_per_atom": -3.857, "structure_is_from": "the Materials Project"}], "energy_above_that_mixture_meV_per_atom": -33}, "structure": {"cell": {"a": 5.824, "b": 7.997, "c": 5.575}, "sites": [["Sc", "4a", 0, 0, 0], ["Np", "4c", 0.0544, 0.25, 0.4887], ["O", "4c", 0.4632, 0.25, 0.606], ["O", "8d", 0.1931, 0.553, 0.6908]], "relaxed_in": "r²SCAN", "before_relaxation": {"source": "a calculated one from the Open Quantum Materials Database", "space_group": "Pnma", "cell": {"a": 5.82, "b": 8.002, "c": 5.587}, "sites": [["Sc", "4a", 0, 0, 0], ["Np", "4c", 0.0541, 0.25, 0.4881], ["O", "4c", 0.4658, 0.25, 0.602], ["O", "8d", 0.1962, 0.5521, 0.6945]]}}, "notes_on_the_results": {"notes": ["Through its 6 O, Sc shares faces with 2 Np, edges with 4 Np, and corners with 6 Sc (Sc–O–Sc 145°) and 2 Np. Through its 8 O, Np shares faces with 2 Sc, edges with 4 Sc and 4 Np, and corners with 2 Sc and 6 Np.", "The relaxed crystal is itself among the listed phases, one from OQMD.", "The band gap is indirect, from the zone-boundary point k = (0.5, 0, 0) to a point near k = (0, 0, 0.14). The least direct gap lies at Γ. r²SCAN puts the filled 5f levels of neptunium too high and the empty ones too low, so the real gap may be much wider than r²SCAN's, as it was by 1.5 to 2 eV in our tests of three dioxides. Here k is in the reciprocal axes of the conventional cell."]}, "run_times": {"relaxation_and_ground_state": ["The learned potential PET-OMat, first guess at the structure, which DFT may not use (20 atoms): 10 s on 4 vCPUs (Intel Xeon).", "r²SCAN single point, 8 runs (20 atoms, spin-polarised): from 68 s (24 k-points, light settings) to 2.4 min (36 k-points) on 4 vCPUs (Intel Xeon), summing to 13 min.", "r²SCAN single point, 11 runs (spin-polarised): from 16 s (40 atoms, 12 k-points, light settings) to 62 s (20 atoms, 150 k-points) on 16 vCPUs, summing to 5.4 min.", "r²SCAN relaxation (20 atoms, 36 k-points, spin-polarised, 8 steps): 45 s on 16 vCPUs (AMD EPYC).", "r²SCAN single point with band energies, 2 runs (20 atoms, 150 k-points, spin-polarised): 60 s (bands at 72 k-points) and 1.8 min (bands at 23 k-points) on 16 vCPUs.", "r²SCAN single point with band energies (20 atoms, 24 k-points, bands at 14 k-points, spin-polarised): 4.2 min on 4 vCPUs (Intel Xeon).", "r²SCAN+SOC single point with band energies, 2 runs (20 atoms, 24 k-points): 1.9 min (bands at 14 k-points) and 18 min (with a search for the band edges over many further k-points) on 16 vCPUs.", "Together these used 8.9 vCPU-hours."]}}